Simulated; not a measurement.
{"formula": "Ce6NbO12", "space_group": "R-3", "property": "plasma frequency and Fermi velocity", "method": {"name": "r²SCAN+U (U = 1 eV on Ce)", "program": "The DFT code and BoltzTraP2 26.3.1", "known_error": "In our tests on 28 metals, its plasma frequencies missed the measured ones by 13% in the median and were mostly too high, most of all in the magnets Fe and FeSn, at 1.7 and 2.6 times the measured."}, "notes": ["BoltzTraP2 interpolated the bands from 376 irreducible k-points. The sums over the Fermi surface are at 300 K, without spin–orbit coupling. The plasma frequency is Drude's, unscreened. All electrons are taken to have one mean free path λ, which isn't calculated. Correlations that make electrons heavier are left out.", "These figures depend on the U, and this method can leave a real Mott insulator metallic.", "These are the figures of the magnetic order that is given, and can change much with that order.", "Where Ce's 4f states lie at the Fermi level, their correlation can make the real velocity and plasma frequency far lower.", "The remaining notes are on the crystal's structure and ground state.", "r²SCAN+U can choose the wrong magnetic order, or give one to a crystal that really has none."], "caution": "The crystal's structure or ground state is in some doubt; see the notes after the results.", "structure": {"cell": {"a": 10.164, "c": 9.72}, "sites": [["Ce", "18f", 0.0485, 0.2569, 0.6524], ["Nb", "3a", 0, 0, 0], ["O", "18f", 0.0357, 0.2251, 0.402], ["O", "18f", 0.0398, 0.1862, 0.8919]], "relaxed_in": "r²SCAN+U (U = 1 eV on Ce)", "starting_structure": "a calculated one from the Alexandria database"}, "values": {"plasma_frequency_eV": 0.21, "rms_fermi_velocity_1e5_m_per_s": 0.14, "resistivity_times_mean_free_path_1e-16_ohm_m2": 166, "lowest_plasma_frequency_eV": 0.2, "highest_plasma_frequency_eV": 0.21, "resistivity_times_mean_free_path_along_best_axis_1e-16_ohm_m2": 158, "resistivity_times_mean_free_path_along_worst_axis_1e-16_ohm_m2": 186, "spin_polarisation_of_current_percent": 100}, "ground_state": {"method": "r²SCAN+U", "program": "dft", "energy_above_hull_meV_per_atom": 0, "magnetic_order": "ferromagnetic", "kind_of_order_is_decided_in_this_method": false}, "notes_on_the_results": {"notes": ["The plasma frequency is 0.21 eV in the ab plane and 0.20 along c, with a root mean square of 0.21.", "The resistivity times λ is 158 × 10⁻¹⁶ Ω m² in the ab plane and 186 along c, with a harmonic mean of 166.", "The mean plasma frequency is 0.21 eV for the majority spin and 0.00 eV for the minority spin, which add in squares. In these sums the two spins have 1.36 and 0.00 states per eV and atom. With one relaxation time, the current's spin polarisation is 100%, in favour of the majority spin.", "The remaining notes are on the crystal's structure and ground state.", "One compound that might be among its lowest competing phases, Ce₁₆O₂₇ (from the Materials Project, space group P1, with 86 atoms in its primitive cell), went uncalculated, so the energy above the hull may be too low.", "The magnetic order is undecided, since the lowest states are too close to rank with confidence.", "The ground state's Fermi level lies less than 0.1 eV below a gap of about 1.2 eV, with 1 hole between them for every 19 atoms.", "The crystal comes out as a metal with its U, which suits insulators: a U favours moments, and an order of charges or orbitals that would open a gap can be missed."]}, "run_times": {"this_property": ["r²SCAN+U single point with band energies, 5 runs (19 atoms, 432 k-points, spin-polarised): from 71 s (bands at 50 k-points) to 9.2 min (bands at 376 k-points) on 16 vCPUs, summing to 17 min.", "BoltzTraP2, band interpolation and Boltzmann transport, 3 runs (19 atoms, 6 bands): from 3 s (50 irreducible k-points) to 4 s (376 irreducible k-points) on 4 vCPUs (AMD EPYC), summing to 11 s.", "Together these used 4.5 vCPU-hours."]}}